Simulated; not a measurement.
{"material": "amorphous Al₅₀Si₅₀ oxide", "family": "silicate glasses and oxynitrides", "design": {"base": "Si", "second": "Al", "second_percent": 50, "third": null, "third_percent": 0, "fourth": null, "fourth_percent": 0, "nitrogen": 0}, "nominal_atomic_percent": {"Al": 18.18, "O": 63.64, "Si": 18.18}, "method": "The learned potential PET-MAD-S 1.6 cooled 6 melts of about 99 atoms (starting temperature 3800 to 4400 K) at 84 to 96 K/ps, with its pressure corrected to DFT's, to 45% of their starting temperature, and then to 300 K in a few ps. r²SCAN+rVV10 then relaxed each glass's atoms and volume at 0 K. Springs kept the hot anions from pairing. So fast a quench leaves more disorder than a real glass has, and the composition may really crystallise or unmix. VASP then calculated the cells in r²SCAN+rVV10 at one k-point, without spin. A cell counts as relaxed if no force is over 0.15 eV/Å. A learned potential proposes how the ions follow a strain or a field, and directions in which it slides are pinned. That can leave one cell's modulus a fifth too high. The moduli are Voigt's averages, an upper bound. Neighbours are counted within 1.32 times the cation's usual distance to its three nearest anions, and their means are over the cations. The mean bond length averages each kind of bond's median. The formation energy is from the elements' crystals and molecules, whose runs had their own cutoff and k-meshes, with no correction. The electrons' responses are plain r²SCAN's. The spectrum is of independent electrons on a finer mesh, with the empty bands raised by HSE06's shift. Tauc's line is fitted where α is 30,000 to 200,000 per cm, and no gap is given where it ends well below the cells' lowest transitions. The index is at 633 nm, from ε∞ in a finite field, with that spectrum's dispersion.", "check_against_measurements": {"summary": "Against measurements on dense films and bulk glasses of oxides and oxynitrides, this method's mean error, and its root-mean-square error in a change, were: density 1% low and 5% (45 cases); Young's modulus 18% low and 21% (29 cases); index 1% high and 3% (34 cases); dielectric constant κ 3% low and 37% (76 cases); Tauc gap 13% low and 23% (31 cases, and 1 with no value). Over amorphous materials of all sorts, they were 1% high and 2% for 50 bond lengths, and 1% high and 13% for 53 coordination numbers. No formation energy or thermal conductivity was compared.", "properties": {"density": {"bar": "met", "least_change_taken_as_resolved": "12%"}, "Young's modulus": {"bar": "missed, with an error in a change of 21% (23% among films), against a bar of 11% and 64% for predicting no change", "least_change_taken_as_resolved": "26%"}, "refractive index": {"bar": "missed, with an error in a change of 4.1% among films, against a bar of 3.5% and 19% for predicting no change", "least_change_taken_as_resolved": "7%"}, "dielectric constant κ": {"bar": "missed, with an error in a change of 37% (45% among films), against a bar of 15% and 90% for predicting no change", "least_change_taken_as_resolved": "45%"}, "Tauc gap": {"bar": "missed, with an error in a change of 23%, against a bar of 9% and 39% for predicting no change", "least_change_taken_as_resolved": "26%"}, "mean bond length": {"bar": "missed, with an error in a change of 2.7% among films, against a bar of 2% and 22% for predicting no change", "least_change_taken_as_resolved": "4%"}, "mean coordination number": {"bar": "missed, with an error in a change of 13% (15% among films), against a bar of 10% and 69% for predicting no change", "least_change_taken_as_resolved": "17%"}}}, "density_g_per_cm3": {"mean": 2.562, "standard_error": 0.032, "cells": 6}, "youngs_modulus_gpa": {"mean": 86.507, "standard_error": 2.426, "cells": 6}, "refractive_index": {"mean": 1.552, "standard_error": 0.007, "cells": 4}, "static_dielectric_constant": {"mean": 5.721, "standard_error": 0.265, "cells": 4}, "tauc_gap_ev": {"mean": 6.286, "standard_error": 0.065, "cells": 4}, "mean_coordination": {"mean": 4.171, "standard_error": 0.022, "cells": 6}, "mean_bond_length_angstrom": {"mean": 1.713, "standard_error": 0.003, "cells": 6}, "formation_energy_ev_per_atom": {"mean": -3.038, "standard_error": 0.004, "cells": 6}, "reuss_lower_bound_on_youngs_modulus_gpa": 76.719, "neighbours": {"Al": {"O": {"number": 4.315, "median_distance_angstrom": 1.801}}, "O": {"Al": {"number": 1.233, "median_distance_angstrom": 1.801}, "Si": {"number": 1.151, "median_distance_angstrom": 1.618}}, "Si": {"O": {"number": 4.028, "median_distance_angstrom": 1.618}}}, "spectrum": {"note": "Near and below the gap it includes the defect states that so fast a quench leaves.", "photon_energy_ev": [5.3, 5.8, 6.3, 6.8, 7.3, 7.8, 8.3, 8.8, 9.3], "epsilon_2": [0.0, 0.006, 0.02, 0.054, 0.137, 0.299, 0.457, 0.639, 0.823]}, "notes_on_the_results": {"remarks": ["HSE06's highest filled and lowest empty levels at Γ, which may be a defect's, lie 5.62, 5.15, 6.03, 5.56 eV apart in the cells. It puts the six levels on each side of the gap 1.16 eV further apart, on average, than r²SCAN does.", "Tauc's line is fitted to the cells' mean r²SCAN spectrum of independent electrons, raised by that much, where α is 30,000 to 200,000 cm⁻¹. α first reaches 10,000 cm⁻¹ at 6.75 eV and 100,000 cm⁻¹ at 8.25 eV.", "The cells' own indices are 1.550, 1.562, 1.533, 1.563, and those cells' mean density is 2.581 g/cm³."]}, "run_times": ["melt and quench on the learned potential PET-MAD-S 1.6, 6 runs (99 atoms): 3,460 to 7,322 s each on 4 vCPUs (AMD EPYC, Intel Xeon).", "r²SCAN+rVV10 relaxation in VASP, 6 runs (99 atoms): 212 to 810 s each on 16 vCPUs (AMD EPYC, Intel Xeon).", "r²SCAN response to a field in VASP, 4 runs (99 atoms): 563 to 975 s each on 16 vCPUs (AMD EPYC, Intel Xeon).", "r²SCAN+rVV10 force constants in VASP, 4 runs (99 atoms): 363 to 552 s each on 16 vCPUs (AMD EPYC, Intel Xeon).", "r²SCAN+rVV10 elastic constants in VASP, 6 runs (99 atoms): 612 to 950 s each on 16 vCPUs (AMD EPYC, Intel Xeon).", "HSE06 levels in VASP, 4 runs (99 atoms): 80 to 132 s each on 16 vCPUs (AMD EPYC, Intel Xeon).", "r²SCAN optical spectrum in VASP, 4 runs (99 atoms): 340 to 632 s each on 16 vCPUs (AMD EPYC, Intel Xeon)."]}